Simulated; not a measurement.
{"material": "amorphous Sb₄₉Se₅₁", "family": "selector and phase-change alloys", "design": {"base": "Se", "second": "Sb", "second_percent": 49, "third": null, "third_percent": 0, "fourth": null, "fourth_percent": 0}, "nominal_atomic_percent": {"Sb": 49.0, "Se": 51.0}, "method": "A learned potential (a NEP) cooled 6 melts of about 100 atoms (starting temperature 1200 K) at 0.7 K/ps, under 0.3 GPa, and another, PET-MAD, annealed them. r²SCAN+rVV10 then relaxed each glass's atoms and volume at 0 K. The melts were cooled under a load, which was chosen to bring six trial glasses near their measured densities. So fast a quench leaves more disorder than a real glass has, and the composition may really crystallise or unmix. VASP then calculated the cells in r²SCAN+rVV10 at one k-point, without spin. A cell counts as relaxed if no force is over 0.15 eV/Å. A learned potential proposes how the ions follow a strain or a field, and directions in which it slides are pinned. That can leave one cell's modulus a fifth too high. The moduli are Voigt's averages, an upper bound. Neighbours are counted within 0.4 Å of the sum of their covalent radii but not across four-membered rings, and their means are over the atoms. The mean bond length averages each kind of bond's median. The formation energy is from the elements' crystals and molecules, whose runs had their own cutoff and k-meshes, with no correction. The electrons' responses are plain r²SCAN's. The spectrum is of independent electrons on a finer mesh, with the empty bands raised by HSE06's shift. Tauc's line is fitted where α is 100,000 to 400,000 per cm. The index is at 1550 nm, from that spectrum alone. The index leaves out the defects' absorption, below the Tauc gap or under 0.25 eV in r²SCAN. A nearly gapless cell's index can be a fifth from the others'.", "check_against_measurements": {"summary": "Against measurements on chalcogenide films and glasses, this method's mean error, and its root-mean-square error in a change, were: density 3% low and 4% (32 cases, and 1 with no value); Young's modulus 14% low and 20% (32 cases); index 7% high and 11% (18 cases); dielectric constant κ 4% high and 24% (8 cases, and 2 with no value); Tauc gap 22% low and 29% (27 cases). Over amorphous materials of all sorts, they were 1% high and 2% for 50 bond lengths, and 1% high and 13% for 53 coordination numbers. Between like materials the Tauc gap did no better than predicting no change. There were too few cases to judge dielectric constant κ. No formation energy or thermal conductivity was compared.", "properties": {"density": {"bar": "met", "least_change_taken_as_resolved": "10%"}, "Young's modulus": {"bar": "missed, with an error in a change of 20%, against a bar of 13% and 44% for predicting no change", "least_change_taken_as_resolved": "22%"}, "refractive index": {"bar": "missed, with an error in a change of 11%, against a bar of 3.5% and 22% for predicting no change", "least_change_taken_as_resolved": "13%"}, "mean bond length": {"bar": "missed, with an error in a change of 2.7% among films, against a bar of 2% and 22% for predicting no change", "least_change_taken_as_resolved": "4%"}, "mean coordination number": {"bar": "missed, with an error in a change of 13% (15% among films), against a bar of 10% and 69% for predicting no change", "least_change_taken_as_resolved": "17%"}}, "failed": {"Tauc gap, between like materials": "an error in a change of 29%, against a bar of 9% and 24% for predicting no change"}}, "remarks": ["Tauc's line is fitted to the cells' mean r²SCAN spectrum of independent electrons, raised by that much, where α is 100,000 to 400,000 cm⁻¹."], "caution": "Some of these results are doubtful; see the notes after them.", "density_g_per_cm3": {"mean": 5.405, "standard_error": 0.014, "cells": 5}, "youngs_modulus_gpa": {"mean": 21.256, "standard_error": 0.454, "cells": 5}, "refractive_index": {"mean": 3.846, "standard_error": 0.052, "cells": 3}, "static_dielectric_constant": {"mean": 28.355, "standard_error": 0.002, "cells": 2}, "tauc_gap_ev": {"mean": 0.923, "standard_error": 0.027, "cells": 3}, "mean_coordination": {"mean": 2.637, "standard_error": 0.022, "cells": 5}, "mean_bond_length_angstrom": {"mean": 2.699, "standard_error": 0.003, "cells": 5}, "formation_energy_ev_per_atom": {"mean": -0.132, "standard_error": 0.005, "cells": 5}, "reuss_lower_bound_on_youngs_modulus_gpa": 18.633, "neighbours": {"Sb": {"Sb": {"number": 0.959, "median_distance_angstrom": 2.934}, "Se": {"number": 2.211, "median_distance_angstrom": 2.647}}, "Se": {"Sb": {"number": 2.125, "median_distance_angstrom": 2.647}}}, "spectrum": {"note": "Near and below the gap it includes the defect states that so fast a quench leaves.", "photon_energy_ev": [0.4, 0.9, 1.4, 1.9, 2.4, 2.9, 3.4, 3.9], "epsilon_2": [0.001, 0.753, 4.494, 9.149, 12.726, 15.272, 16.253, 14.831]}, "notes_on_the_results": {"remarks": ["1 of the 6 melts ended with crystallites or stacked layers, and is left out.", "Cell 2 gave no response to a field. The electrons didn't reach self-consistency.", "HSE06's highest filled and lowest empty levels at Γ, which may be a defect's, lie 0.95, 0.98, 1.07 eV apart in the cells. It puts the six levels on each side of the gap 0.33 eV further apart, on average, than r²SCAN does.", "The cells' own indices are 3.899, 3.898, 3.740, and those cells' mean density is 5.409 g/cm³."]}, "run_times": ["melt and quench on a learned NEP in LAMMPS, and an anneal on PET-MAD-S 1.6, 6 runs (98 to 102 atoms): 816 to 1,437 s each on 4 vCPUs (AMD EPYC, Intel Xeon).", "r²SCAN+rVV10 relaxation in VASP, 5 runs (98 to 102 atoms): 618 to 939 s each on 16 vCPUs (AMD EPYC, Intel Xeon).", "r²SCAN response to a field in VASP, with no result: 8,096 s on 16 vCPUs (AMD EPYC).", "r²SCAN+rVV10 elastic constants in VASP, 5 runs (98 to 102 atoms): 664 to 1,515 s each on 16 vCPUs (AMD EPYC, Intel Xeon).", "HSE06 levels in VASP, 3 runs (98 to 102 atoms): 207 to 271 s each on 16 vCPUs (AMD EPYC, Intel Xeon).", "r²SCAN optical spectrum in VASP, 3 runs (98 to 102 atoms): 492 to 511 s each on 16 vCPUs (AMD EPYC, Intel Xeon).", "r²SCAN response to a field in VASP, 2 runs (98 to 102 atoms): 1,312 to 2,445 s each on 16 vCPUs (AMD EPYC, Intel Xeon).", "r²SCAN+rVV10 force constants in VASP, 2 runs (98 to 102 atoms): 411 to 1,141 s each on 16 vCPUs (AMD EPYC, Intel Xeon)."]}